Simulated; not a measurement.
{"formula": "Sr2AcNpN4", "space_group": "P2/m", "property": "refractive index and optical absorption", "method": {"name": "r²SCAN by independent particles, moved to HSE06's gap, without excitons, local fields, phonons or spin–orbit coupling", "program": "dft", "known_error": "In our test on PbTe, whose gap spin–orbit coupling nearly closes, this method falsely made it a solar cell of 28% efficiency."}, "notes": ["Spin–orbit coupling, which is left out, splits a partly filled f shell, and may change the gap and this spectrum markedly.", "The onsets share the error of HSE06's gap. We have no test on such magnets, and in our tests on four magnetic dioxides of actinides HSE06 missed the measured gap by 0.3 eV on average.", "The remaining notes are on the crystal's structure and ground state.", "A partly filled 5f shell has several states in r²SCAN, and a calculation can end in one that is up to 0.1 eV per atom above the lowest, with another gap and another ranking of the magnetic orders.", "The ground state's moments on neptunium are the spins alone, without the orbital moments that spin–orbit coupling brings. The real moments on neptunium, and their order, may be quite different, or they may vanish.", "r²SCAN puts the filled 5f levels of neptunium too high and the empty ones too low, so the real gap may be much wider than r²SCAN's.", "The ground state's two gaps alone don't show whether spin–orbit coupling has inverted the bands.", "With spin–orbit coupling a gap in r²SCAN is usually too narrow, unless the bands are inverted, so it needn't be nearer the real one than the gap without.", "r²SCAN can choose the wrong magnetic order, or give one to a crystal that really has none."], "caution": "Some of these results are doubtful; see the notes after them.", "values": {"refractive_index_at_long_wavelengths": 2.71, "electronic_permittivity": 7.33, "refractive_index_at_589_nm": 2.97, "refractive_index_at_589_nm_by_polarisation": {"at 40° from a": 2.77, "along b": 3.0, "at 20° from c": 3.17}, "birefringence_at_long_wavelengths": 0.219, "birefringence_at_589_nm": 0.398, "abbe_number": null, "onset_of_direct_absorption_at_1_per_μm_eV": 1.19, "onset_above_band_gap_eV": 0.02, "onset_of_direct_absorption_at_10_per_μm_eV": 1.95, "direct_absorption_at_589_nm_per_μm": 11, "efficiency_of_an_ideal_solar_cell_0.5_μm_thick_by_direct_absorption_percent": 31.9}, "structure": {"cell": {"a": 6.384, "b": 3.733, "c": 6.463, "beta": 109.69}, "sites": [["Sr", "1a", 0, 0, 0], ["Sr", "1f", 0, 0.5, 0.5], ["Ac", "1e", 0.5, 0.5, 0], ["Np", "1g", 0.5, 0, 0.5], ["N", "2m", 0.3036, 0, 0.7059], ["N", "2n", 0.2761, 0.5, 0.2693]], "relaxed_in": "r²SCAN", "starting_structure": "a calculated one from the Alexandria database"}, "ground_state": {"method": "r²SCAN", "program": "dft", "energy_above_hull_meV_per_atom": 55, "magnetic_order": "antiferromagnetic"}, "notes_on_the_results": {"notes": ["Spin–orbit coupling takes much of r²SCAN's gap, so this spectrum, which lacks it, may be far from the real one.", "Every transition is moved up by 0.71 eV, which makes the least direct gap 1.17 eV, as in HSE06. That is also its band gap.", "The transition across r²SCAN's least direct gap is weak: its Kane energy 2|p|²/m is 0.15 eV, as a mean over polarisations. No transition at that point up to 3.0 eV higher has a mean Kane energy of 1 eV.", "Some polarisation reaches 1 per μm at 1.17 eV, and at 1.66 eV all of them do, a spread of 0.49 eV. The first polarisation lies along b and the last at 22° from c, 90° apart.", "Up to 8 eV, the mean ε₂, smoothed by 0.1 eV, has a peak of 7.0 at 5.0 eV.", "Light of 589 nm lies above the direct gap, so the index there is the real part of a complex one, which we haven't tested and which can change fast with the wavelength. The mean index doesn't rise from 656 nm to 486, where it is 3.10 and 2.77, so it has no Abbe number.", "Sunlight (AM1.5G) offers 41.4 mA/cm² above the band gap of 1.17 eV, of which a film 500 nm thick on a mirror, with no reflection at its front, absorbs 39.5. With only the radiative loss of a perfect absorber with that gap, a film's efficiency would be 31.9%. That is as uncertain as the absorption near the edge.", "The shift exceeds the gap that it corrects, so the strength of the absorption near the edge is uncertain. Where that absorption is strong, the index is uncertain too, even at long wavelengths. In a magnet one shift for all transitions is crude, and those within an ion's own shell, which colour many such crystals, are missing. With Np, spin–orbit coupling could lower the edge by anything from almost nothing to about 1.2 eV, and no value from this spectrum is corrected for that. If p, d or f levels of Np form a band edge, spin–orbit coupling mixes them, which can brighten a weak or forbidden transition, though not one that parity forbids, and can shrink the spread between polarisations. r²SCAN misplaces the f levels of Np, so the transitions from or to them are unreliable."]}, "run_times": {"this_property": ["HSE06 single point with band energies, 2 runs (16 atoms, 30 k-points, bands at 7 k-points, spin-polarised): 9.2 to 14 min each on 32 vCPUs (Intel Xeon).", "PBEsol+U single point, 3 runs (16 atoms, 8 k-points, spin-polarised): 10 to 83 s each on 4 vCPUs (Intel Xeon), summing to 2.0 min.", "PBEsol+U search for the lowest filling of the orbitals (16 atoms, 8 k-points, spin-polarised, light settings): 64 s on 4 vCPUs (Intel Xeon).", "r²SCAN single point with independent-particle optics, 2 runs (16 atoms, 144 k-points, spin-polarised): 62 s (1 k-point for the optics, 88 empty bands) and 19 min (126 empty bands, k·p interpolation between the k-points) on 16 vCPUs (Intel Xeon).", "Together these used 18 vCPU-hours."]}}